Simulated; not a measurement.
{"series": "on amorphous Ta₂O₅ with 4.7 OH per nm²: first a precursor of Al binds at O–H and loses Me as CH₄; and in this step the grafted group loses Me as CH₄ to another O–H", "what_changes": "the rest of the precursor", "about": "These values are gathered from the members' own records, and the series may have further members that aren't given here. A pair of members is compared in the methods that have both. The methods disagree on it if two put it in opposite orders, each by more than any stated margin, and it's otherwise too close to tell if one is within that margin. Signs are counted likewise. A percentage is null where the mean size is within the margin. Agreement between methods doesn't show that they're right.", "quantities": [{"quantity": "the barrier from the lowest earlier minimum on the surface to the saddle, in eV", "methods_and_checks": ["Plane-wave PAW DFT on slabs in the DFT code, with no zero-point terms. A learned potential proposed the structures, r²SCAN+rVV10 converged them, and any other method is a single point on those. This sort of step missed our check against measurements. Against 4 measured apparent activation energies, of silanes with silica's OH and of water with Al–CH₃, with zero-point terms added, r²SCAN+rVV10 was off by 0.27 eV on average (31% of their mean size), and too low in 2. On the same structures the error was 0.26 eV (30%) in HSE06-D3(BJ), 0.28 eV (33%) in rev-vdW-DF2, 0.48 eV (56%) in RPBE. Of 5 differences over 0.3 eV between those cases, r²SCAN+rVV10 had the right sign in 3, and was off by 0.45 eV (55%) on average. One reference was measured in supercritical CO₂, and one is our slope through two measured rates. No barrier of a metal precursor, or on a nitride, was checked. As a rough test of energies, one molecule's ligand exchanges in r²SCAN+rVV10 released this share of a whole cycle's measured heat, which includes the film's condensation: 72% for Al₂O₃. RPBE has no dispersion term, so can put a state that dispersion binds, as it does a large adsorbed molecule, far too high. The methods' agreement is therefore also counted without it."], "members": [{"member": "AlMe₂(OiPr) monomer", "note": "Its own record lists a doubt. Its step draws two distant sites together, and its energies may be far lower at a closer pair. It lies at whichever site of one amorphous patch its own search chose, so a difference from another member can be that of their sites.", "r²SCAN+rVV10": 0.86, "HSE06-D3(BJ)": 0.93, "rev-vdW-DF2": 0.91, "RPBE": 0.93, "ωB97M-V": 1.04}, {"member": "AlMe₂Cl monomer", "note": "It lies at whichever site of one amorphous patch its own search chose, so a difference from another member can be that of their sites.", "r²SCAN+rVV10": 0.74, "HSE06-D3(BJ)": 0.8, "rev-vdW-DF2": 0.75, "RPBE": 0.96, "ωB97M-V": 0.93}, {"member": "AlMe₃ monomer", "note": "It lies at whichever site of one amorphous patch its own search chose, so a difference from another member can be that of their sites.", "r²SCAN+rVV10": 0.96, "HSE06-D3(BJ)": 1.04, "rev-vdW-DF2": 0.95, "RPBE": 1.03, "ωB97M-V": 1.17}], "agreement": {"margin": 0.03, "all methods but RPBE": {"on_each_member's_sign": {"agree": 3, "disagree": 0}, "on_each_pair's_order": {"agree": 3, "disagree": 0}}, "all methods": {"on_each_member's_sign": {"agree": 3, "disagree": 0}, "on_each_pair's_order": {"agree": 2, "disagree": 0, "too_close_to_tell": 1}}, "HSE06-D3(BJ) against r²SCAN+rVV10": {"on_each_member's_sign": {"agree": 3, "disagree": 0}, "on_each_pair's_order": {"agree": 3, "disagree": 0}, "mean_difference": 0.07, "mean_absolute_difference_as_percent_of_the_mean_size": 8.2, "mean_absolute_difference_in_changes_between_members_as_percent_of_their_mean_size": 9.1}, "rev-vdW-DF2 against r²SCAN+rVV10": {"on_each_member's_sign": {"agree": 3, "disagree": 0}, "on_each_pair's_order": {"agree": 3, "disagree": 0}, "mean_difference": 0.0167, "mean_absolute_difference_as_percent_of_the_mean_size": 2.7, "mean_absolute_difference_in_changes_between_members_as_percent_of_their_mean_size": 27.3}, "ωB97M-V against r²SCAN+rVV10": {"on_each_member's_sign": {"agree": 3, "disagree": 0}, "on_each_pair's_order": {"agree": 3, "disagree": 0}, "mean_difference": 0.193, "mean_absolute_difference_as_percent_of_the_mean_size": 22.7, "mean_absolute_difference_in_changes_between_members_as_percent_of_their_mean_size": 13.6}, "RPBE against r²SCAN+rVV10": {"on_each_member's_sign": {"agree": 3, "disagree": 0}, "on_each_pair's_order": {"agree": 2, "disagree": 0, "too_close_to_tell": 1}, "mean_difference": 0.12, "mean_absolute_difference_as_percent_of_the_mean_size": 14.1, "mean_absolute_difference_in_changes_between_members_as_percent_of_their_mean_size": 68.2}}}, {"quantity": "the largest rise on the whole way from the reactants to the products, any desorption included, in eV", "methods_and_checks": ["Plane-wave PAW DFT on slabs in the DFT code, with no zero-point terms. A learned potential proposed the structures, r²SCAN+rVV10 converged them, and any other method is a single point on those. This sort of step missed our check against measurements. Against 4 measured apparent activation energies, of silanes with silica's OH and of water with Al–CH₃, with zero-point terms added, r²SCAN+rVV10 was off by 0.27 eV on average (31% of their mean size), and too low in 2. On the same structures the error was 0.26 eV (30%) in HSE06-D3(BJ), 0.28 eV (33%) in rev-vdW-DF2, 0.48 eV (56%) in RPBE. Of 5 differences over 0.3 eV between those cases, r²SCAN+rVV10 had the right sign in 3, and was off by 0.45 eV (55%) on average. One reference was measured in supercritical CO₂, and one is our slope through two measured rates. No barrier of a metal precursor, or on a nitride, was checked. As a rough test of energies, one molecule's ligand exchanges in r²SCAN+rVV10 released this share of a whole cycle's measured heat, which includes the film's condensation: 72% for Al₂O₃. RPBE has no dispersion term, so can put a state that dispersion binds, as it does a large adsorbed molecule, far too high. The methods' agreement is therefore also counted without it."], "members": [{"member": "AlMe₂(OiPr) monomer", "note": "Its own record lists a doubt. Its step draws two distant sites together, and its energies may be far lower at a closer pair. It lies at whichever site of one amorphous patch its own search chose, so a difference from another member can be that of their sites.", "r²SCAN+rVV10": 0.86, "HSE06-D3(BJ)": 0.93, "rev-vdW-DF2": 0.91, "RPBE": 0.93, "ωB97M-V": 1.04}, {"member": "AlMe₂Cl monomer", "note": "It lies at whichever site of one amorphous patch its own search chose, so a difference from another member can be that of their sites.", "r²SCAN+rVV10": 0.74, "HSE06-D3(BJ)": 0.8, "rev-vdW-DF2": 0.75, "RPBE": 0.96, "ωB97M-V": 0.93}, {"member": "AlMe₃ monomer", "note": "It lies at whichever site of one amorphous patch its own search chose, so a difference from another member can be that of their sites.", "r²SCAN+rVV10": 0.96, "HSE06-D3(BJ)": 1.04, "rev-vdW-DF2": 0.95, "RPBE": 1.03, "ωB97M-V": 1.17}], "agreement": {"margin": 0.03, "all methods but RPBE": {"on_each_member's_sign": {"agree": 3, "disagree": 0}, "on_each_pair's_order": {"agree": 3, "disagree": 0}}, "all methods": {"on_each_member's_sign": {"agree": 3, "disagree": 0}, "on_each_pair's_order": {"agree": 2, "disagree": 0, "too_close_to_tell": 1}}, "HSE06-D3(BJ) against r²SCAN+rVV10": {"on_each_member's_sign": {"agree": 3, "disagree": 0}, "on_each_pair's_order": {"agree": 3, "disagree": 0}, "mean_difference": 0.07, "mean_absolute_difference_as_percent_of_the_mean_size": 8.2, "mean_absolute_difference_in_changes_between_members_as_percent_of_their_mean_size": 9.1}, "rev-vdW-DF2 against r²SCAN+rVV10": {"on_each_member's_sign": {"agree": 3, "disagree": 0}, "on_each_pair's_order": {"agree": 3, "disagree": 0}, "mean_difference": 0.0167, "mean_absolute_difference_as_percent_of_the_mean_size": 2.7, "mean_absolute_difference_in_changes_between_members_as_percent_of_their_mean_size": 27.3}, "ωB97M-V against r²SCAN+rVV10": {"on_each_member's_sign": {"agree": 3, "disagree": 0}, "on_each_pair's_order": {"agree": 3, "disagree": 0}, "mean_difference": 0.193, "mean_absolute_difference_as_percent_of_the_mean_size": 22.7, "mean_absolute_difference_in_changes_between_members_as_percent_of_their_mean_size": 13.6}, "RPBE against r²SCAN+rVV10": {"on_each_member's_sign": {"agree": 3, "disagree": 0}, "on_each_pair's_order": {"agree": 2, "disagree": 0, "too_close_to_tell": 1}, "mean_difference": 0.12, "mean_absolute_difference_as_percent_of_the_mean_size": 14.1, "mean_absolute_difference_in_changes_between_members_as_percent_of_their_mean_size": 68.2}}}, {"quantity": "the reaction energy, in eV", "methods_and_checks": ["Plane-wave PAW DFT on slabs in the DFT code, with no zero-point terms. A learned potential proposed the structures, r²SCAN+rVV10 converged them, and any other method is a single point on those. This sort of step missed our check against measurements. Against 4 measured apparent activation energies, of silanes with silica's OH and of water with Al–CH₃, with zero-point terms added, r²SCAN+rVV10 was off by 0.27 eV on average (31% of their mean size), and too low in 2. On the same structures the error was 0.26 eV (30%) in HSE06-D3(BJ), 0.28 eV (33%) in rev-vdW-DF2, 0.48 eV (56%) in RPBE. Of 5 differences over 0.3 eV between those cases, r²SCAN+rVV10 had the right sign in 3, and was off by 0.45 eV (55%) on average. One reference was measured in supercritical CO₂, and one is our slope through two measured rates. No barrier of a metal precursor, or on a nitride, was checked. As a rough test of energies, one molecule's ligand exchanges in r²SCAN+rVV10 released this share of a whole cycle's measured heat, which includes the film's condensation: 72% for Al₂O₃. RPBE has no dispersion term, so can put a state that dispersion binds, as it does a large adsorbed molecule, far too high. The methods' agreement is therefore also counted without it."], "members": [{"member": "AlMe₂(OiPr) monomer", "note": "Its own record lists a doubt. Its step draws two distant sites together, and its energies may be far lower at a closer pair. It lies at whichever site of one amorphous patch its own search chose, so a difference from another member can be that of their sites.", "r²SCAN+rVV10": -0.35, "HSE06-D3(BJ)": -0.35, "rev-vdW-DF2": -0.35, "RPBE": -0.64, "ωB97M-V": -0.32}, {"member": "AlMe₂Cl monomer", "note": "It lies at whichever site of one amorphous patch its own search chose, so a difference from another member can be that of their sites.", "r²SCAN+rVV10": -0.49, "HSE06-D3(BJ)": -0.42, "rev-vdW-DF2": -0.55, "RPBE": -0.89, "ωB97M-V": -0.46}, {"member": "AlMe₃ monomer", "note": "It lies at whichever site of one amorphous patch its own search chose, so a difference from another member can be that of their sites.", "r²SCAN+rVV10": -0.85, "HSE06-D3(BJ)": -0.75, "rev-vdW-DF2": -0.85, "RPBE": -1.05, "ωB97M-V": -0.77}], "agreement": {"margin": 0.03, "all methods but RPBE": {"on_each_member's_sign": {"agree": 3, "disagree": 0}, "on_each_pair's_order": {"agree": 3, "disagree": 0}}, "all methods": {"on_each_member's_sign": {"agree": 3, "disagree": 0}, "on_each_pair's_order": {"agree": 3, "disagree": 0}}, "HSE06-D3(BJ) against r²SCAN+rVV10": {"on_each_member's_sign": {"agree": 3, "disagree": 0}, "on_each_pair's_order": {"agree": 3, "disagree": 0}, "mean_difference": 0.0567, "mean_absolute_difference_as_percent_of_the_mean_size": 10.1, "mean_absolute_difference_in_changes_between_members_as_percent_of_their_mean_size": 20.0}, "rev-vdW-DF2 against r²SCAN+rVV10": {"on_each_member's_sign": {"agree": 3, "disagree": 0}, "on_each_pair's_order": {"agree": 3, "disagree": 0}, "mean_difference": -0.02, "mean_absolute_difference_as_percent_of_the_mean_size": 3.6, "mean_absolute_difference_in_changes_between_members_as_percent_of_their_mean_size": 12.0}, "ωB97M-V against r²SCAN+rVV10": {"on_each_member's_sign": {"agree": 3, "disagree": 0}, "on_each_pair's_order": {"agree": 3, "disagree": 0}, "mean_difference": 0.0467, "mean_absolute_difference_as_percent_of_the_mean_size": 8.3, "mean_absolute_difference_in_changes_between_members_as_percent_of_their_mean_size": 10.0}, "RPBE against r²SCAN+rVV10": {"on_each_member's_sign": {"agree": 3, "disagree": 0}, "on_each_pair's_order": {"agree": 3, "disagree": 0}, "mean_difference": -0.297, "mean_absolute_difference_as_percent_of_the_mean_size": 52.7, "mean_absolute_difference_in_changes_between_members_as_percent_of_their_mean_size": 40.0}}}]}